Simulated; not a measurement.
{"formula": "FeGaF5", "space_group": "C2/m", "property": "relaxed structure and formation energy", "method": {"name": "r²SCAN+U (U = 2.5 eV on Fe)", "program": "dft", "known_error": "On oxides and halides with a U in our tests, it missed measured formation enthalpies by 0.03 eV per atom and volumes by 1% on average. Its competing phases and elements may have used any of our builds. Put on one zero, their energies agreed within 0.13 meV per atom in nine of ten, but about one magnetic run in fifty ended in another state."}, "notes": ["A learned potential took the relaxation's first steps, and DFT finished it. No distortion of lower symmetry was looked for, except any that an order of spins or orbitals brings, so the crystal may be unstable against one.", "The hull is built from a list of measured and predicted phases of these elements, in the same method. Most of those were relaxed by a learned potential and then loosely by DFT, which in a few left the potential's cell as it was.", "The energies of the metals with a U, and of O₂, F₂ and Cl₂, each have a shift that is fitted to measured formation enthalpies.", "In our tests on fluorides of Cr and Co, the method favoured the metal's higher valence by about 0.2 eV per metal atom, which bears on the energy above the hull.", "A label such as F1 counts that element's sites, in the structure's order.", "The formation energy is relative to Fe's fitted energy, α-Ga and F₂'s fitted energy.", "Its gap is called direct or indirect in the zone of the magnetic cell, which is twice as large as the crystal's primitive cell and folds its bands.", "In our tests on five chlorides and bromides, the gap in r²SCAN with a U was up to 1.5 eV too narrow. We have tested no fluoride, whose gap may be several eV too narrow.", "r²SCAN+U can choose the wrong magnetic order, or give one to a crystal that really has none.", "With a U, an order of the d orbitals can distort a crystal far more than it really does."], "caution": "Some of these results are doubtful; see the notes after them.", "values": {"formation_energy_eV_per_atom": -2.728, "energy_above_hull_meV_per_atom": 27, "band_gap_eV": 3.1, "gap_is_direct": true, "least_direct_gap_eV": 3.1, "density_g_per_cm3": 4.18, "volume_Å3_per_atom": 12.53, "magnetic_order": "antiferromagnetic", "kind_of_order_is_decided_in_this_method": true, "net_moment_μB_per_formula_unit": 0.0, "dimensions_of_bonding": 3, "is_polar": false, "nearest_neighbours_Å": {"Ga–F": 1.85, "Fe–F": 1.93}, "neighbours": {"Fe": "6 F (2 at 1.93 and 4 at 2.24 Å, the nearest two 180° apart) [FeF₆ octahedron, uneven bonds, angles 68 to 112°]", "Ga": "6 F (2 at 1.85, 2 at 1.88 and 2 at 1.89 Å) [GaF₆ octahedron]", "F1": "2 Ga at 1.85 Å (180° apart)", "F2": "1 Ga at 1.88 Å and 1 Fe at 1.93 Å (Ga–F–Fe 165°)", "F3": "1 Ga at 1.89 Å and 2 Fe at 2.24 Å"}, "shortest_distances_of_other_pairs_Å": {"Fe–Ga": 3.64, "Fe–Fe": 3.71, "Ga–Ga": 3.71}, "lowest_mixture_of_other_formulas": [{"formula": "GaF3", "space_group": "R-3c", "share_of_atoms": 0.571, "formation_energy_eV_per_atom": -2.918, "structure_is_from": "the Materials Project"}, {"formula": "FeF2", "space_group": "P4_2/mnm", "share_of_atoms": 0.429, "formation_energy_eV_per_atom": -2.537, "structure_is_from": "the Materials Project"}], "energy_above_that_mixture_meV_per_atom": 27}, "structure": {"cell": {"a": 9.65, "b": 3.709, "c": 6.259, "beta": 128.48}, "sites": [["Fe", "2a", 0, 0, 0], ["Ga", "2d", 0, 0.5, 0.5], ["F", "2c", 0, 0, 0.5], ["F", "4i", 0.2525, 0, 0.2934], ["F", "4i", 0.4752, 0, 0.1754]], "relaxed_in": "r²SCAN+U (U = 2.5 eV on Fe)", "before_relaxation": {"source": "a calculated one from the Alexandria database", "space_group": "C2/c", "cell": {"a": 8.594, "b": 6.4, "c": 7.514, "beta": 115.92}, "sites": [["Fe", "4e", 0, 0.4975, 0.25], ["Ga", "4a", 0, 0, 0], ["F", "4e", 0, 0.0414, 0.25], ["F", "8f", 0.009, 0.2989, 0.9848], ["F", "8f", 0.2459, 0.0169, 0.6247]]}}, "notes_on_the_results": {"notes": ["The crystal's relaxation began in space group C2/c with 14 atoms in the primitive cell, and ended within 0.03 Å of the higher symmetry of space group C2/m.", "Through its 6 F, Fe shares edges with 2 Fe, and corners with 6 Ga. Through its 6 F, Ga shares corners with 6 Fe and 2 Ga (Ga–F–Ga 180°).", "Another structure of this formula, one built by analogy in space group Immm, lies 1 meV per atom above the crystal, which counts as a tie, and its volume is about 2% larger.", "Occupations of the d shells' natural orbitals, out of 1 for each spin, with U = 2.5 eV on Fe: Fe, majority 1.00 × 4, 0.99 and minority 0.99, 0.09, 0.04, 0.03 × 2.", "The electrons with a U may settle in several states, and this is the lowest that a search found in this cell. The orbitals with a U have less symmetry than the starting structure, and the atoms were free to follow."]}, "run_times": {"relaxation_and_ground_state": ["The learned potential PET-OMat, first guess at the structure, which DFT may not use (14 atoms): 9 s on 4 vCPUs (AMD EPYC).", "r²SCAN+U single point, 14 runs: from 7 s (14 atoms, 45 k-points, light settings) to 20 s (28 atoms, 24 k-points, spin-polarised, light settings) on 4 vCPUs (AMD EPYC), summing to 3.1 min.", "r²SCAN+U single point, 8 runs (spin-polarised): from 8 s (28 atoms, 18 k-points, light settings) to 16 s (14 atoms, 245 k-points) on 16 vCPUs, summing to 84 s.", "r²SCAN+U search for the lowest filling of the orbitals, 3 runs (spin-polarised, light settings): from 12 s (28 atoms, 8 k-points) to 44 s (14 atoms, 16 k-points) on 4 vCPUs (AMD EPYC), summing to 79 s.", "r²SCAN+U relaxation, 7 runs (spin-polarised): from 12 s (14 atoms, 63 k-points, 2 steps) to 44 s (28 atoms, 120 k-points, 2 steps) on 16 vCPUs (AMD EPYC), summing to 3.0 min.", "r²SCAN+U single point with band energies, 2 runs (14 atoms, 245 k-points, spin-polarised): 12 s (bands at 7 k-points) and 24 s (bands at 202 k-points) on 16 vCPUs (AMD EPYC).", "Together these used 98 vCPU-minutes."]}}